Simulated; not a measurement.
{"material": "Ag(001) on Pd₂Si(11−21) (Fe₂P structure)", "family": "metal films on silicides and a germanide", "design": {"metal": "Ag(001)", "substrate": "Pd2Si(11-21)"}, "interface": "Ag(001) on Pd₂Si(11−21) (Fe₂P structure)", "metal_structure": "fcc", "model": "A clean film on a clean face, at 0 K. It is strained to a common cell with at least six of its atoms to a layer, and never to a smaller one or a multiple of that, even where the two lattices match, so it usually meets the face at many different sites. The work of adhesion is the work to part them, or twice the metal's surface energy if that is less. The contact angle follows from it by the Young–Dupré equation.", "method": "r²SCAN+rVV10 with PAW at 450 eV, in the DFT code. The learned potential PET-MAD searched for the face's reconstruction and the film's placing, and DFT relaxed the lowest that it found, with the ceramic's lower half held and the film's outer layers rigid. There is no dipole correction. Each material's crystal and surface energy, and an insulator's band edges, were calculated once beforehand, and aren't among this design's timed runs.", "check_against_measurements": {"summary": "No measurement of wetting was found for these crystals, so the values are unchecked. On insulating oxides and halides, the same method's changes were 0.73 J/m² off, against 0.84 for predicting none.", "properties": {}}, "work_of_adhesion_J_per_m2": 2.34, "work_to_part_J_per_m2": 2.34, "work_to_part_before_sides_relax_J_per_m2": 2.47, "work_to_part_by_PET_MAD_J_per_m2": 1.84, "given_back_as_sides_relax_J_per_m2": {"film": 0.09, "ceramic": 0.04}, "contact_angle_degrees": 36, "metal_surface_energy_J_per_m2": 1.29, "ceramic_surface_energy_mean_of_both_faces_J_per_m2": 1.76, "first_layer_above_highest_ceramic_atom_angstrom": 1.95, "first_layer_to_nearest_ceramic_atom": {"Ag–Si": {"least_angstrom": 2.51, "mean_angstrom": 2.86, "film_atoms": 13, "film_atoms_near_the_least": 9, "near_means_within_angstrom": 0.35}, "Ag–Pd": {"least_angstrom": 2.68, "mean_angstrom": 2.8, "film_atoms": 13, "film_atoms_near_the_least": 13, "near_means_within_angstrom": 0.35}}, "in_the_top_angstrom_of_a_cell_of_the_bare_face": "3 Si and 6 Pd", "area_angstrom2": 106.2, "film_principal_strains": [0.057, -0.069], "angle_as_laid_between_film_shortest_in_plane_bond_and_face_shortest_repeat_degrees": 24.5, "k_mesh": [3, 2, 1], "crystals": ["Pd₂Si is indexed in P-62m, with a = 6.460 Å, c = 3.479 Å, as DFT relaxed it. It started from the Crystallography Open Database's entry 9017376, which PET-MAD relaxed first."], "structure_relaxed_by_PET_MAD": {"cell_angstrom": [[-6.143, -7.239, 0.0], [8.532, -7.239, 0.0], [0.0, 0.0, 27.438]], "elements": ["Si", "Si", "Pd", "Pd", "Pd", "Pd", "Pd", "Pd", "Pd", "Pd", "Pd", "Pd", "Pd", "Pd", "Si", "Si", "Si", "Si", "Si", "Si", "Pd", "Pd", "Pd", "Pd", "Pd", "Pd", "Pd", "Pd", "Pd", "Pd", "Pd", "Pd", "Si", "Si", "Si", "Si", "Si", "Si", "Pd", "Pd", "Pd", "Pd", "Pd", "Pd", "Pd", "Pd", "Pd", "Pd", "Pd", "Pd", "Si", "Si", "Si", "Si", "Si", "Si", "Pd", "Pd", "Pd", "Pd", "Pd", "Pd", "Pd", "Pd", "Pd", "Pd", "Pd", "Pd", "Si", "Si", "Si", "Si", "Ag", "Ag", "Ag", "Ag", "Ag", "Ag", "Ag", "Ag", "Ag", "Ag", "Ag", "Ag", "Ag", "Ag", "Ag", "Ag", "Ag", "Ag", "Ag", "Ag", "Ag", "Ag", "Ag", "Ag", "Ag", "Ag", "Ag", "Ag", "Ag", "Ag", "Ag", "Ag", "Ag", "Ag", "Ag", "Ag", "Ag", "Ag", "Ag", "Ag", "Ag", "Ag", "Ag", "Ag", "Ag", "Ag", "Ag", "Ag", "Ag", "Ag", "Ag", "Ag"], "positions_angstrom": [[-1.521, -1.811, 5.525], [-0.327, -9.05, 5.525], [-0.013, -0.024, 5.5], [1.182, -7.264, 5.5], [4.132, -12.404, 5.972], [2.937, -5.165, 5.972], [4.693, -9.538, 5.963], [-2.645, -9.538, 5.963], [-1.629, -4.176, 5.966], [-0.435, -11.416, 5.966], [-1.396, -6.992, 6.527], [5.941, -6.992, 6.527], [1.877, -9.752, 6.533], [0.682, -2.513, 6.533], [0.464, -5.203, 6.469], [1.658, -12.442, 6.469], [3.345, -7.63, 6.421], [-3.992, -7.63, 6.421], [-3.29, -3.886, 7.716], [4.047, -3.886, 7.716], [-1.73, -2.042, 7.933], [-0.535, -9.281, 7.933], [2.422, -14.372, 8.315], [1.227, -7.132, 8.315], [2.915, -11.584, 8.343], [1.72, -4.345, 8.343], [-3.389, -6.259, 8.31], [3.948, -6.259, 8.31], [-1.059, -4.653, 8.727], [0.136, -11.892, 8.727], [4.114, -9.042, 8.727], [-3.224, -9.042, 8.727], [6.058, -7.273, 8.978], [-1.279, -7.273, 8.978], [0.37, -2.446, 8.978], [1.565, -9.686, 8.978], [-5.007, -5.85, 10.154], [2.325, -5.84, 10.172], [-3.395, -4.006, 10.208], [3.935, -3.992, 10.22], [-1.523, -1.991, 10.786], [-0.341, -9.197, 10.76], [0.023, -6.37, 10.806], [7.356, -6.383, 10.781], [2.283, -8.209, 10.694], [1.088, -0.978, 10.701], [2.372, -11.051, 11.112], [1.158, -3.815, 11.116], [-2.736, -6.664, 10.994], [4.582, -6.648, 10.986], [4.486, -9.166, 11.273], [-2.857, -9.156, 11.282], [-1.32, -4.433, 11.471], [-0.101, -11.64, 11.392], [-0.425, -0.657, 12.712], [0.788, -7.906, 12.696], [-4.922, -6.036, 12.649], [2.427, -6.025, 12.736], [5.128, -10.972, 13.018], [3.902, -3.669, 13.05], [5.722, -8.144, 13.14], [-1.568, -8.203, 13.152], [-0.687, -2.956, 13.36], [0.55, -10.24, 13.307], [3.006, -8.856, 13.257], [-4.341, -8.806, 13.291], [-0.229, -5.78, 13.541], [0.982, -12.993, 13.465], [2.754, -11.224, 13.66], [1.507, -3.931, 13.621], [-2.621, -6.048, 13.409], [4.766, -5.909, 13.32], [-0.578, -17.23, 15.5], [0.53, -14.685, 15.711], [1.713, -12.123, 15.942], [-3.263, -16.837, 15.854], [1.613, -18.82, 15.826], [2.858, -16.048, 15.714], [4.296, -12.813, 15.442], [4.122, -19.979, 15.662], [5.414, -17.122, 15.594], [0.403, -21.611, 15.724], [-2.174, -14.294, 15.433], [7.649, -18.717, 15.472], [2.872, -22.774, 15.449], [-2.574, -18.565, 17.889], [-1.365, -15.753, 17.816], [-0.163, -13.014, 17.858], [1.056, -10.204, 17.862], [-0.169, -19.674, 17.801], [1.079, -16.858, 17.815], [2.34, -14.106, 17.825], [2.265, -20.849, 17.778], [3.543, -17.984, 17.796], [4.759, -15.203, 17.742], [4.69, -21.949, 17.748], [5.934, -19.189, 17.72], [7.17, -16.403, 17.702], [-0.763, -17.74, 19.9], [0.47, -14.956, 19.9], [1.704, -12.172, 19.9], [-3.205, -16.627, 19.9], [1.678, -18.854, 19.9], [2.912, -16.07, 19.9], [4.146, -13.285, 19.9], [4.12, -19.968, 19.9], [5.353, -17.184, 19.9], [0.444, -21.638, 19.9], [-1.971, -13.842, 19.9], [7.795, -18.297, 19.9], [2.886, -22.752, 19.9], [-2.601, -18.576, 21.938], [-1.367, -15.791, 21.938], [-0.133, -13.007, 21.938], [1.1, -10.223, 21.938], [-0.159, -19.69, 21.938], [1.074, -16.905, 21.938], [2.308, -14.121, 21.938], [2.282, -20.803, 21.938], [3.516, -18.019, 21.938], [4.749, -15.234, 21.938], [4.724, -21.917, 21.938], [5.957, -19.133, 21.938], [7.191, -16.348, 21.938]]}, "structure_relaxed_by_DFT": {"cell_angstrom": [[-6.143, -7.239, 0.0], [8.532, -7.239, 0.0], [0.0, 0.0, 27.438]], "elements": ["Si", "Si", "Pd", "Pd", "Pd", "Pd", "Pd", "Pd", "Pd", "Pd", "Pd", "Pd", "Pd", "Pd", "Si", "Si", "Si", "Si", "Si", "Si", "Pd", "Pd", "Pd", "Pd", "Pd", "Pd", "Pd", "Pd", "Pd", "Pd", "Pd", "Pd", "Si", "Si", "Si", "Si", "Si", "Si", "Pd", "Pd", "Pd", "Pd", "Pd", "Pd", "Pd", "Pd", "Pd", "Pd", "Pd", "Pd", "Si", "Si", "Si", "Si", "Si", "Si", "Pd", "Pd", "Pd", "Pd", "Pd", "Pd", "Pd", "Pd", "Pd", "Pd", "Pd", "Pd", "Si", "Si", "Si", "Si", "Ag", "Ag", "Ag", "Ag", "Ag", "Ag", "Ag", "Ag", "Ag", "Ag", "Ag", "Ag", "Ag", "Ag", "Ag", "Ag", "Ag", "Ag", "Ag", "Ag", "Ag", "Ag", "Ag", "Ag", "Ag", "Ag", "Ag", "Ag", "Ag", "Ag", "Ag", "Ag", "Ag", "Ag", "Ag", "Ag", "Ag", "Ag", "Ag", "Ag", "Ag", "Ag", "Ag", "Ag", "Ag", "Ag", "Ag", "Ag", "Ag", "Ag", "Ag", "Ag"], "positions_angstrom": [[-1.521, -1.811, 5.525], [-0.327, -9.05, 5.525], [-0.013, -0.024, 5.5], [1.182, -7.264, 5.5], [4.132, -12.404, 5.972], [2.937, -5.165, 5.972], [4.693, -9.538, 5.963], [-2.645, -9.538, 5.963], [-1.629, -4.176, 5.966], [-0.435, -11.416, 5.966], [-1.396, -6.992, 6.527], [5.941, -6.992, 6.527], [1.877, -9.752, 6.533], [0.682, -2.513, 6.533], [0.464, -5.203, 6.469], [1.658, -12.442, 6.469], [3.345, -7.63, 6.421], [-3.992, -7.63, 6.421], [-3.29, -3.886, 7.716], [4.047, -3.886, 7.716], [-1.73, -2.042, 7.933], [-0.535, -9.281, 7.933], [2.422, -14.372, 8.315], [1.227, -7.132, 8.315], [2.915, -11.584, 8.343], [1.72, -4.345, 8.343], [-3.389, -6.259, 8.31], [3.948, -6.259, 8.31], [-1.059, -4.653, 8.727], [0.136, -11.892, 8.727], [4.114, -9.042, 8.727], [-3.224, -9.042, 8.727], [6.058, -7.273, 8.978], [-1.279, -7.273, 8.978], [0.37, -2.446, 8.978], [1.565, -9.686, 8.978], [-5.007, -5.854, 10.138], [2.32, -5.84, 10.153], [-3.394, -4.014, 10.192], [3.935, -4.003, 10.205], [-1.528, -1.991, 10.78], [-0.332, -9.215, 10.756], [0.027, -6.363, 10.782], [7.366, -6.37, 10.758], [2.282, -8.199, 10.678], [1.08, -0.972, 10.694], [2.364, -11.037, 11.085], [1.15, -3.804, 11.093], [-2.732, -6.685, 10.982], [4.594, -6.666, 10.969], [4.477, -9.176, 11.241], [-2.871, -9.169, 11.253], [-1.317, -4.426, 11.438], [-0.098, -11.628, 11.37], [-0.415, -0.633, 12.697], [0.8, -7.888, 12.657], [-4.922, -5.994, 12.609], [2.424, -5.987, 12.666], [5.163, -10.943, 12.966], [3.93, -3.63, 13.001], [5.71, -8.121, 13.097], [-1.559, -8.186, 13.104], [-0.657, -2.938, 13.296], [0.574, -10.211, 13.268], [3.019, -8.818, 13.216], [-4.318, -8.77, 13.26], [-0.234, -5.757, 13.472], [0.972, -12.963, 13.397], [2.768, -11.181, 13.618], [1.524, -3.891, 13.592], [-2.619, -6.042, 13.36], [4.762, -5.878, 13.268], [-0.54, -17.166, 15.41], [0.56, -14.664, 15.629], [1.752, -12.112, 15.849], [-3.232, -16.804, 15.783], [1.579, -18.843, 15.742], [2.841, -16.117, 15.654], [4.372, -12.654, 15.357], [4.117, -19.983, 15.589], [5.421, -17.14, 15.522], [0.367, -21.633, 15.642], [-2.145, -14.252, 15.37], [7.687, -18.695, 15.409], [2.905, -22.699, 15.373], [-2.564, -18.558, 17.784], [-1.356, -15.732, 17.704], [-0.155, -13.0, 17.739], [1.055, -10.198, 17.73], [-0.173, -19.697, 17.716], [1.074, -16.866, 17.717], [2.35, -14.103, 17.706], [2.263, -20.864, 17.648], [3.527, -18.016, 17.69], [4.749, -15.234, 17.645], [4.706, -21.923, 17.644], [5.949, -19.149, 17.618], [7.181, -16.392, 17.585], [-0.763, -17.735, 19.753], [0.471, -14.951, 19.753], [1.704, -12.167, 19.753], [-3.205, -16.622, 19.753], [1.678, -18.849, 19.753], [2.912, -16.065, 19.753], [4.146, -13.28, 19.753], [4.12, -19.963, 19.753], [5.353, -17.178, 19.753], [0.445, -21.633, 19.753], [-1.971, -13.837, 19.753], [7.795, -18.292, 19.753], [2.886, -22.747, 19.753], [-2.601, -18.571, 21.79], [-1.367, -15.786, 21.79], [-0.133, -13.002, 21.79], [1.1, -10.218, 21.79], [-0.159, -19.684, 21.79], [1.074, -16.9, 21.79], [2.308, -14.116, 21.79], [2.282, -20.798, 21.79], [3.516, -18.014, 21.79], [4.75, -15.229, 21.79], [4.724, -21.912, 21.79], [5.957, -19.128, 21.79], [7.191, -16.343, 21.79]]}, "run_times": ["search of a film's placings with PET-MAD (124 atoms): 70 s on 16 vCPUs (AMD EPYC).", "r²SCAN+rVV10 relaxation of a slab, 5 runs (52 to 124 atoms): 70 to 363 s each on 16 vCPUs (AMD EPYC)."]}